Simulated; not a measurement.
{"material": "amorphous SiO₂/largely crystalline HfO₂ with an oxide layer of 75% La and 25% Ba", "family": "dipole layers between amorphous silica and largely crystalline hafnia", "design": {"dopant": "La", "codopant": "Ba", "share": 25}, "added_cations_1e14_per_cm2": {"Ba": 1.81, "La": 5.44}, "method": "Learned potentials made this structure. NEP89 quenched the two films, and PET-MAD relaxed them, and then, with every mass set to 25 u, melted the middle of the stack at 5000 K, held it at 3200 K for 4.5 ps, cooled it to 1400 K in 9 ps and then to 100 K, and relaxed it. r²SCAN at 500 eV (PAW, Γ point, dipole correction) then relaxed it for up to 12 steps, towards 0.12 eV/Å. Atoms tagged 0 stayed where the potentials put them, and those tagged 2 moved as one body. The undoped stacks' and crystalline oxides' values were calculated beforehand in the DFT code, with the same PAW files. A threshold shift is the vacuum step of a blank, which is the same stack with a layer of HfO₂, less this stack's.", "check_against_measurements": "This method missed its check: for six elements, differences between mean shifts were 0.32 V off, where 0.25 was allowed and predicting no change gives 0.44. That supports a large change's direction, and not its size. The other quantities are unchecked. No measured shift was compared for Ba.", "limits": "There is no silicon channel, gate metal or fixed charge, and the layer was put at the interface by hand. The potentials have no explicit long-range electrostatics. PET-MAD's energies favour large dipoles more than r²SCAN's do, so it probably exaggerates differences between layers. The slab's free faces can set its gap. The melt's height is fixed by an assumed volume for each oxide, which the added thickness mostly repeats.", "note": "This is one small glass. Its step scatters from glass to glass by 0.6 to 1.2 V, depending on the layer, so only the mean of many is a prediction. A state's shares are as the DFT code divides it among the atoms, and another division would give other shares.", "zero_of_the_shifts": "The blank only adds HfO₂ to HfO₂, which should shift nothing, yet its vacuum step lies 0.26 ± 0.05 V from that of the stack with no layer, for an unknown cause. So the zero of these shifts is unsure by about that much, and those from the blank were mostly more negative than the measured ones.", "threshold_shift_of_all_cells_V": {"mean": -0.888, "standard_error": 0.074, "cells": 128, "mean_from_the_stack_with_no_layer": -0.624}, "r2SCAN": {"vacuum_step_hafnia_less_silica_eV": -1.13, "slab_gap_eV": 4.297, "highest_filled_state_shares": {"O": 0.94, "Si": 0.0, "Hf": 0.03, "La": 0.02, "Ba": 0.0}, "lowest_empty_state_shares": {"O": 0.54, "Si": 0.03, "Hf": 0.07, "La": 0.27, "Ba": 0.09}, "threshold_shift_V": -0.015, "largest_force_left_eV_per_angstrom": 0.107, "dopants": {"Ba": {"effective_coordination_number": 6.23, "oxygen_bond_angstrom": 2.765, "share_of_its_oxygens_on_Si": 0.57, "share_of_its_oxygens_on_Hf": 0.5}, "La": {"effective_coordination_number": 5.03, "oxygen_bond_angstrom": 2.407, "share_of_its_oxygens_on_Si": 0.48, "share_of_its_oxygens_on_Hf": 0.56}}, "Si_O_Si_bridges": 41, "oxygens_on_one_Si": 13, "O_O_bonds": 0}, "structure_from_the_learned_potentials": {"cell_angstrom": [10.5, 10.5, 30.0], "elements": "O O O O O O O O O Si O O Si Si O Si Si Si O O O O O O O Si O O O O O Si O O O O O O O O O O Si Si Si O Si O O O Si O O O Si Si O O Si Si Si O Si O Si Si O O Si O Si Si O Hf O O Hf Hf Hf O O Hf Hf O O O O Hf O O O O Hf Hf Hf Hf Hf O O O O Hf Hf O O O Hf O Hf O O O Hf Hf O O Hf O O Hf O Hf O O O Hf Hf O O O O O O Hf O O O O O O O O O O La O La O O Ba O O La La O O Ba La O La O O O", "tags": "0110111011010100010100100010011100100001110011011111110100010000010011112111221212211112112211111122211222221222112122222212122111112212221211111111111111111111111", "positions_angstrom": [[2.528, 2.356, 8.014], [4.272, 9.732, 15.004], [9.636, 0.702, 10.578], [9.384, 2.866, 5.742], [3.468, 4.992, 11.84], [0.899, 5.143, 11.876], [9.67, 3.173, 11.651], [5.701, 1.542, 8.4], [4.23, 1.801, 10.623], [2.418, 8.587, 9.737], [9.777, 0.232, 6.011], [2.531, 7.686, 11.068], [1.121, 2.605, 8.788], [0.023, 1.786, 11.379], [4.651, 5.591, 5.472], [5.046, 5.304, 8.626], [5.757, 1.38, 6.787], [10.049, 9.716, 10.004], [10.267, 6.33, 7.827], [6.934, 2.149, 10.661], [6.161, 8.542, 8.129], [0.676, 4.146, 8.632], [4.492, 8.44, 12.759], [8.3, 8.687, 6.46], [2.06, 7.514, 8.612], [2.782, 2.344, 6.396], [1.66, 8.533, 15.43], [6.246, 7.569, 5.686], [6.214, 5.723, 7.594], [9.542, 8.685, 11.148], [1.209, 9.664, 9.85], [9.821, 4.819, 11.638], [2.756, 3.814, 5.708], [6.211, 10.37, 6.312], [5.18, 3.248, 12.497], [10.495, 1.789, 7.947], [9.468, 9.701, 8.466], [2.093, 6.323, 6.303], [4.251, 1.66, 6.174], [3.926, 9.138, 9.453], [1.224, 2.196, 10.354], [6.3, 8.568, 10.683], [6.706, 8.83, 6.632], [8.045, 3.649, 6.328], [2.816, 9.59, 15.824], [6.121, 5.696, 12.033], [3.29, 5.213, 6.29], [2.442, 6.835, 13.417], [4.962, 0.714, 12.901], [4.858, 6.652, 9.502], [5.037, 4.65, 11.641], [5.263, 4.112, 9.858], [2.751, 2.195, 12.984], [8.927, 5.481, 12.775], [1.117, 7.121, 7.341], [4.114, 1.962, 12.253], [1.428, 1.684, 5.747], [7.371, 4.934, 5.5], [9.78, 4.975, 8.593], [2.2, 5.311, 12.821], [6.162, 5.963, 5.989], [6.855, 2.518, 6.352], [9.676, 9.382, 6.895], [8.59, 4.231, 7.768], [10.389, 1.69, 6.315], [5.325, 8.254, 9.48], [3.717, 4.89, 7.821], [0.492, 8.458, 6.65], [5.023, 9.736, 13.575], [9.342, 5.304, 10.131], [5.61, 2.226, 9.854], [2.899, 8.16, 12.552], [3.549, 9.133, 24.528], [6.958, 4.183, 18.962], [7.048, 2.788, 20.45], [9.178, 3.086, 18.895], [1.8, 2.732, 24.098], [1.801, 7.981, 24.096], [8.401, 1.895, 16.753], [7.052, 6.692, 24.464], [7.19, 3.504, 17.055], [3.549, 5.317, 22.997], [5.3, 7.98, 24.096], [0.042, 0.852, 20.824], [9.29, 0.129, 15.549], [3.42, 8.936, 17.19], [0.27, 5.042, 16.844], [0.054, 0.067, 22.997], [8.511, 0.655, 18.49], [6.614, 9.504, 13.757], [0.048, 3.883, 24.521], [5.299, 9.447, 22.708], [1.974, 1.359, 20.271], [5.297, 1.6, 20.364], [5.207, 6.627, 20.407], [8.564, 6.767, 20.356], [3.385, 4.151, 19.207], [3.293, 3.924, 17.074], [0.051, 6.693, 24.464], [3.552, 1.443, 24.47], [1.801, 4.196, 22.706], [7.483, 9.462, 19.066], [3.684, 9.752, 18.959], [8.803, 9.451, 22.704], [1.803, 1.47, 22.516], [8.804, 6.722, 22.51], [8.8, 2.73, 24.091], [0.051, 9.134, 24.522], [8.758, 1.602, 20.311], [7.048, 3.881, 24.517], [5.297, 1.468, 22.51], [7.052, 1.441, 24.461], [7.674, 9.502, 15.535], [0.068, 4.632, 18.806], [5.3, 6.719, 22.512], [1.769, 9.783, 19.598], [5.299, 2.731, 24.091], [8.8, 4.2, 22.703], [8.806, 1.471, 22.508], [0.05, 5.316, 22.996], [1.803, 6.718, 22.513], [7.051, 0.065, 22.995], [9.406, 2.865, 15.364], [3.55, 3.884, 24.524], [3.583, 2.737, 20.683], [7.05, 5.316, 22.996], [3.55, 0.066, 23.002], [10.384, 5.717, 20.64], [6.992, 5.442, 20.86], [7.261, 8.683, 17.252], [3.728, 0.232, 20.919], [3.567, 5.458, 20.869], [1.803, 9.445, 22.704], [8.802, 7.983, 24.092], [7.212, 0.244, 20.833], [3.55, 6.692, 24.468], [0.051, 1.442, 24.468], [5.298, 4.198, 22.702], [8.544, 5.62, 18.676], [7.051, 9.132, 24.521], [3.154, 1.217, 18.51], [5.202, 2.937, 18.774], [1.42, 3.228, 19.409], [6.814, 0.969, 15.942], [0.105, 9.355, 13.839], [8.681, 8.059, 14.5], [4.555, 1.906, 16.81], [6.766, 7.915, 20.151], [1.951, 5.778, 18.704], [8.627, 5.437, 15.559], [0.155, 1.19, 12.882], [1.994, 4.559, 14.248], [2.285, 5.923, 16.311], [7.611, 7.538, 12.14], [5.585, 0.108, 18.846], [9.247, 8.461, 19.649], [7.586, 1.939, 12.968], [1.181, 2.373, 14.691], [2.135, 9.496, 12.917], [1.572, 7.57, 20.283], [5.278, 5.43, 18.806], [2.34, 0.652, 15.836], [3.869, 8.01, 19.938]]}, "structure_after_r2SCAN": {"cell_angstrom": [10.5, 10.5, 30.0], "elements": "O O O O O O O O O Si O O Si Si O Si Si Si O O O O O O O Si O O O O O Si O O O O O O O O O O Si Si Si O Si O O O Si O O O Si Si O O Si Si Si O Si O Si Si O O Si O Si Si O Hf O O Hf Hf Hf O O Hf Hf O O O O Hf O O O O Hf Hf Hf Hf Hf O O O O Hf Hf O O O Hf O Hf O O O Hf Hf O O Hf O O Hf O Hf O O O Hf Hf O O O O O O Hf O O O O O O O O O O La O La O O Ba O O La La O O Ba La O La O O O", "tags": "0110111011010100010100100010011100100001110011011111110100010000010011112111221212211112112211111122211222221222112122222212122111112212221211111111111111111111111", "positions_angstrom": [[2.528, 2.356, 8.014], [4.405, 9.664, 14.883], [9.669, 0.764, 10.538], [9.384, 2.866, 5.742], [3.582, 5.033, 11.761], [1.005, 5.165, 11.748], [9.76, 3.2, 11.65], [5.701, 1.542, 8.4], [4.268, 1.831, 10.573], [2.431, 8.616, 9.701], [9.777, 0.232, 6.011], [2.515, 7.706, 11.023], [1.121, 2.605, 8.788], [0.092, 1.806, 11.365], [4.651, 5.591, 5.472], [5.046, 5.304, 8.626], [5.757, 1.38, 6.787], [10.096, 9.775, 9.979], [10.267, 6.33, 7.827], [6.993, 2.208, 10.602], [6.161, 8.542, 8.129], [0.676, 4.146, 8.632], [4.571, 8.383, 12.648], [8.3, 8.687, 6.46], [2.06, 7.514, 8.612], [2.782, 2.344, 6.396], [1.768, 8.52, 15.326], [6.246, 7.569, 5.686], [6.214, 5.723, 7.594], [9.63, 8.755, 11.148], [1.247, 9.725, 9.786], [9.917, 4.838, 11.606], [2.756, 3.814, 5.708], [6.211, 10.37, 6.312], [5.238, 3.234, 12.483], [10.495, 1.789, 7.947], [9.468, 9.701, 8.466], [2.093, 6.323, 6.303], [4.251, 1.66, 6.174], [3.946, 9.143, 9.435], [1.288, 2.201, 10.342], [6.336, 8.619, 10.66], [6.706, 8.83, 6.632], [8.045, 3.649, 6.328], [2.941, 9.579, 15.693], [6.253, 5.646, 11.975], [3.29, 5.213, 6.29], [2.5, 6.848, 13.342], [5.01, 0.688, 12.797], [4.879, 6.654, 9.506], [5.136, 4.628, 11.608], [5.306, 4.113, 9.831], [2.805, 2.2, 12.908], [9.085, 5.54, 12.76], [1.117, 7.121, 7.341], [4.169, 1.956, 12.196], [1.428, 1.684, 5.747], [7.371, 4.934, 5.5], [9.78, 4.975, 8.593], [2.294, 5.33, 12.707], [6.162, 5.963, 5.989], [6.855, 2.518, 6.352], [9.676, 9.382, 6.895], [8.59, 4.231, 7.768], [10.389, 1.69, 6.315], [5.343, 8.258, 9.484], [3.717, 4.89, 7.821], [0.492, 8.458, 6.65], [5.106, 9.7, 13.432], [9.35, 5.313, 10.128], [5.653, 2.254, 9.827], [2.969, 8.17, 12.482], [3.813, 9.226, 24.275], [7.192, 4.254, 18.748], [7.284, 2.856, 20.224], [9.402, 3.173, 18.689], [2.064, 2.825, 23.845], [2.065, 8.074, 23.843], [8.544, 1.898, 16.534], [7.316, 6.785, 24.212], [7.351, 3.517, 16.844], [3.813, 5.41, 22.744], [5.564, 8.073, 23.844], [0.29, 0.943, 20.577], [9.383, 0.127, 15.389], [3.541, 8.89, 17.044], [0.474, 5.064, 16.616], [0.318, 0.16, 22.744], [8.751, 0.718, 18.264], [6.705, 9.496, 13.579], [0.312, 3.976, 24.268], [5.563, 9.54, 22.455], [2.218, 1.44, 20.019], [5.532, 1.686, 20.126], [5.46, 6.718, 20.152], [8.814, 6.829, 20.101], [3.619, 4.24, 18.978], [3.559, 4.036, 16.847], [0.315, 6.786, 24.211], [3.816, 1.536, 24.217], [2.065, 4.289, 22.453], [7.735, 9.526, 18.866], [3.956, 9.825, 18.733], [9.067, 9.544, 22.451], [2.066, 1.563, 22.263], [9.068, 6.815, 22.257], [9.064, 2.823, 23.838], [0.315, 9.227, 24.269], [9.005, 1.688, 20.073], [7.312, 3.974, 24.264], [5.561, 1.561, 22.257], [7.316, 1.534, 24.208], [7.758, 9.514, 15.362], [0.309, 4.7, 18.571], [5.564, 6.812, 22.26], [2.034, 9.894, 19.37], [5.563, 2.824, 23.838], [9.064, 4.292, 22.45], [9.07, 1.564, 22.255], [0.314, 5.409, 22.743], [2.067, 6.811, 22.26], [7.315, 0.158, 22.742], [9.53, 2.888, 15.17], [3.814, 3.977, 24.271], [3.806, 2.816, 20.45], [7.313, 5.409, 22.743], [3.814, 0.159, 22.749], [10.628, 5.788, 20.401], [7.247, 5.51, 20.606], [7.391, 8.716, 17.083], [3.989, 0.311, 20.673], [3.842, 5.532, 20.618], [2.067, 9.538, 22.451], [9.066, 8.076, 23.84], [7.477, 0.315, 20.593], [3.814, 6.784, 24.215], [0.315, 1.535, 24.215], [5.562, 4.291, 22.449], [8.781, 5.692, 18.414], [7.315, 9.225, 24.268], [3.43, 1.292, 18.271], [5.423, 3.052, 18.579], [1.669, 3.285, 19.113], [6.943, 1.022, 15.68], [0.207, 9.353, 13.733], [8.759, 8.071, 14.356], [4.79, 2.045, 16.576], [7.034, 7.999, 19.972], [2.167, 5.866, 18.473], [8.766, 5.487, 15.449], [0.227, 1.175, 12.841], [2.12, 4.566, 14.119], [2.468, 6.04, 16.094], [7.702, 7.522, 12.04], [5.84, 0.189, 18.614], [9.509, 8.511, 19.377], [7.688, 1.823, 12.873], [1.299, 2.408, 14.648], [2.28, 9.542, 12.854], [1.797, 7.687, 20.03], [5.553, 5.547, 18.543], [2.477, 0.634, 15.692], [4.116, 8.097, 19.72]]}, "run_times": ["melt and quench of 2 cells with the learned potential PET-MAD, 64 runs (163 atoms): 2,052 to 6,384 s each on 4 vCPUs (AMD EPYC, Intel Xeon).", "r²SCAN relaxation, 128 runs (163 atoms): 150 to 1,364 s each on 16 vCPUs (AMD EPYC, Intel Xeon).", "HSE06 single point, 4 runs (163 atoms): 572 to 714 s each on 16 vCPUs (AMD EPYC)."]}